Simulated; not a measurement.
{"formula": "CaYNi2Si4", "space_group": "Amm2", "property": "Bader charges", "method": {"name": "r²SCAN, with Bader's analysis of the density", "program": "our DFT code", "known_error": "In our tests on over 100 crystals, our DFT code's and VASP's mean charges of an element differed by 0.01 e in the median, and by about 0.3 e at most, in perchlorates, where our DFT code's match a calculation with all the electrons."}, "notes": ["Sites are numbered by element in the order of the structure's list, and are given only where an element's atoms differ by 0.05 e or more.", "A Bader charge is not an oxidation state: in a salt it's usually smaller, and in an alloy it also counts how the atoms share the space.", "Our own script averages the atoms' charges, and gives any maximum of the density on a bond between two like atoms of a non-metal or metalloid to those atoms.", "Electrons between the atoms, as in an electride, count as an atom's unless the density has a maximum there."], "structure": {"cell": {"a": 3.926, "b": 4.029, "c": 16.588}, "sites": [["Ca", "2a", 0, 0, 0], ["Y", "2b", 0.5, 0, 0.2155], ["Ni", "2a", 0, 0, 0.7829], ["Ni", "2b", 0.5, 0, 0.4273], ["Si", "2a", 0, 0, 0.3559], ["Si", "2a", 0, 0, 0.6477], ["Si", "2b", 0.5, 0, 0.566], ["Si", "2b", 0.5, 0, 0.8563]], "relaxed_in": "r²SCAN", "starting_structure": "a calculated one from the Open Quantum Materials Database"}, "values": {"mean_charges_e": {"Ca": 1.36, "Y": 1.7, "Ni": -0.93, "Si": -0.3}, "charges_of_unlike_sites_e": {"Ni1": -0.99, "Ni2": -0.88, "Si1": 0.1, "Si2": -0.7, "Si3": -0.7, "Si4": 0.1}, "mean_basin_volumes_Å3": {"Ca": 12.6, "Y": 14.8, "Ni": 15.4, "Si": 18.3}}, "ground_state": {"method": "r²SCAN", "program": "our DFT code", "energy_above_hull_meV_per_atom": 0, "magnetic_order": "none"}, "run_times": {"this_property": ["Our DFT code, r²SCAN single point with Bader charges (8 atoms, 672 k-points): 35 s on 4 vCPUs (AMD EPYC)."]}}